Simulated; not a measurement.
{"formula": "Rb3NbPo2Se2", "space_group": "Fmm2", "property": "Bader charges", "method": {"name": "r²SCAN+rVV10, with Bader's analysis of the density", "program": "our DFT code", "known_error": "In our tests on over 100 crystals, our DFT code's and VASP's mean charges of an element differed by 0.01 e in the median, and by about 0.3 e at most, in perchlorates, where our DFT code's match a calculation with all the electrons."}, "notes": ["A Bader charge is not an oxidation state: in a salt it's usually smaller, and in an alloy it also counts how the atoms share the space.", "Our own script averages the atoms' charges, and gives any maximum of the density on a bond between two like atoms of a non-metal or metalloid to those atoms.", "The values leave out spin–orbit coupling.", "The remaining notes are on the crystal's structure and ground state.", "Nearly all the compounds of Po from which the hull is built are copies of like elements' compounds, so a missing competing phase is likelier than usual.", "Without spin–orbit coupling, the gap in r²SCAN+rVV10 of a compound of Pb, Bi or Po can be far wider than the real one, as it is in PbTe and Bi₂Te₃.", "With spin–orbit coupling a gap in r²SCAN+rVV10 is usually too narrow, so it needn't be nearer the real one than the gap without."], "values": {"mean_charges_e": {"Rb": 0.79, "Nb": 1.51, "Po": -0.95, "Se": -0.99}, "mean_basin_volumes_Å3": {"Rb": 30.9, "Nb": 17.9, "Po": 59.2, "Se": 46.2}}, "structure": {"cell": {"a": 11.376, "b": 12.761, "c": 8.859}, "sites": [["Rb", "4a", 0, 0, 0], ["Rb", "8b", 0.25, 0.25, 0.0956], ["Nb", "4a", 0, 0, 0.5211], ["Po", "8c", 0, 0.1781, 0.3478], ["Se", "8d", 0.1704, 0, 0.6772]], "relaxed_in": "r²SCAN+rVV10", "starting_structure": "a guess, made by putting other elements into another crystal's structure, with its cell estimated from like compounds, by learned potentials and a fit to DFT's volumes"}, "ground_state": {"method": "r²SCAN+rVV10", "program": "our DFT code", "energy_above_hull_meV_per_atom": 59, "magnetic_order": "none"}, "run_times": {"this_property": ["Our DFT code, r²SCAN+rVV10 single point with Bader charges (8 atoms, 5×5×5 k-mesh): 55 s on 4 vCPUs (Intel Xeon)."]}}